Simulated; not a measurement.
{"material": "amorphous W₇₄N₂₁Al₅", "nominal_atomic_percent": {"Al": 5.0, "N": 21.0, "W": 74.0}, "how_its_cells_were_made": "The learned potential PET-MAD-S 1.6 cooled 6 melts of about 100 atoms (starting temperature 4400 to 4500 K) at 96 to 290 K/ps, with its pressure corrected to DFT's, to 45% of their starting temperature, and then to 300 K in a few ps. VASP, in r²SCAN at one k-point, without spin, then relaxed each glass's atoms and volume at 0 K. Springs keep nitrogen atoms from pairing while a cell is hot, so a real melt might lose that nitrogen as gas. So fast a quench leaves more disorder than a real glass has, and the composition may really crystallise or unmix.", "cell": "Number 1 of 6. One cell's values scatter about the glass's.", "atoms_in_the_cell": {"Al": 5, "N": 21, "W": 74}, "structure": {"method": "A learned potential's quench, relaxed in r²SCAN by VASP.", "cubic_cell_side_angstrom": 11.317, "positions_angstrom": {"Al": [[9.46, 10.41, 8.5], [3.91, 2.23, 1.17], [3.76, 10.62, 2.94], [6.47, 9.71, 8.0], [0.18, 4.36, 3.68]], "N": [[5.52, 6.63, 11.24], [10.91, 7.75, 3.94], [7.18, 9.12, 10.95], [4.94, 8.8, 8.91], [4.78, 5.66, 4.94], [10.61, 8.06, 6.55], [5.11, 4.92, 1.98], [5.36, 2.38, 11.29], [1.04, 11.28, 7.33], [7.22, 4.46, 0.3], [5.06, 10.54, 11.07], [9.07, 1.31, 0.43], [9.41, 11.26, 4.19], [8.94, 3.15, 2.49], [2.79, 0.69, 0.95], [2.13, 2.65, 9.21], [3.33, 8.06, 6.77], [0.98, 1.75, 2.56], [0.44, 2.57, 11.2], [6.9, 2.89, 4.0], [5.65, 5.87, 7.45]], "W": [[10.01, 6.94, 11.05], [3.51, 8.56, 4.81], [5.35, 0.79, 7.23], [7.54, 7.39, 4.21], [7.88, 1.15, 8.33], [0.52, 3.45, 8.32], [1.34, 9.86, 4.18], [9.63, 11.12, 1.93], [10.38, 1.3, 10.03], [7.68, 5.56, 6.65], [1.35, 6.8, 3.76], [9.88, 5.83, 8.17], [9.94, 3.53, 5.89], [8.57, 1.76, 3.82], [5.71, 10.12, 5.4], [3.61, 5.23, 8.46], [5.47, 6.93, 9.21], [10.01, 6.43, 5.3], [10.75, 1.23, 7.35], [7.19, 2.78, 6.08], [8.6, 8.45, 6.76], [9.04, 4.59, 1.21], [1.01, 10.5, 9.22], [11.24, 1.16, 4.24], [5.17, 4.54, 11.03], [2.91, 4.95, 4.95], [2.2, 4.07, 10.77], [1.32, 7.63, 6.51], [4.18, 2.65, 9.45], [7.9, 2.66, 10.79], [8.96, 3.43, 8.35], [9.59, 9.23, 4.13], [8.28, 8.13, 9.57], [1.22, 8.25, 11.0], [8.13, 11.16, 6.05], [5.38, 4.12, 3.81], [2.9, 8.13, 8.77], [11.19, 8.69, 1.99], [9.68, 6.62, 2.63], [8.29, 4.57, 3.96], [3.08, 10.13, 0.17], [1.07, 6.02, 9.34], [10.6, 2.27, 1.57], [2.49, 1.34, 7.7], [5.61, 7.26, 5.89], [11.09, 10.07, 6.3], [1.09, 11.12, 1.93], [10.61, 4.14, 10.52], [2.59, 10.06, 6.87], [2.93, 4.69, 2.03], [7.39, 10.63, 3.39], [4.44, 6.61, 3.08], [8.17, 10.98, 10.83], [1.47, 2.77, 5.75], [4.04, 10.69, 9.08], [7.91, 5.45, 9.92], [6.89, 6.2, 1.61], [5.87, 11.31, 1.57], [5.38, 1.35, 4.01], [3.1, 0.53, 5.11], [0.76, 5.17, 6.42], [1.87, 1.2, 10.59], [5.71, 8.75, 2.94], [2.65, 8.26, 2.02], [2.65, 2.49, 3.47], [10.97, 8.24, 8.65], [3.33, 6.61, 11.15], [5.97, 0.85, 10.07], [4.26, 2.98, 6.28], [5.35, 8.6, 0.41], [8.22, 8.68, 1.35], [10.39, 9.74, 10.97], [6.11, 4.0, 8.25], [0.68, 5.87, 1.11]]}}, "density": {"method": "The volume that VASP's r²SCAN gave after the learned potential's quench.", "known_error": "Against 31 measured amorphous metals it was 3% high on average, and its root-mean-square error in a change was 9%.", "g_per_cm3": 16.1}, "resistivity": {"method": "Calculated by the Kubo–Greenwood formula, in r²SCAN without spin, by our plane-wave PAW DFT code, at 500 eV on a shifted 3×3×3 mesh. The formula's delta function is broadened to a half-width of 0.1 eV at 1/e of its height. The conductivity is averaged over the axes. The structure is VASP's relaxed one, with no thermal motion, so the temperature enters only by the Fermi function. Spin–orbit coupling, localisation beyond the cell, and a real sample's impurities, voids and surfaces are left out.", "known_error": "It narrowly missed our bar on 93 measured amorphous metals with under 40% of Mn, Fe and Co. It was about 10% low on average, and the root-mean-square error of the logarithm was 26% (32% among films), against 53% for one constant. By a split made afterwards, the 71 that are based on transition metals give 21% against 28%, with 83% of clearly different pairs in the right order, where our bar is 85%. All ten that measure over 300 µΩ cm came out at 0.4 to 0.7 of that. Only one of the 93 held nitrogen, and none was a boride or phosphide of an early transition metal.", "cautions": ["Some of these results are doubtful; see the notes after them."], "at_300_k_microohm_cm": 191.0, "at_other_broadenings_microohm_cm": {"0.05 eV": 210.0, "0.2 eV": 181.0, "0.4 eV": 170.0}, "notes_on_the_results": {"cautions": ["In this cell, the program found no broadening at which the conductivity is level at 300 K.", "Among the checked alloys that were calculated at 100 to 200 µΩ cm, one constant did as well as this method (22%), so a small difference from another such alloy may not be real."]}}, "density_of_states": {"method": "Our sums over the same levels, in r²SCAN without spin, by our plane-wave PAW DFT code, each broadened by exp(−x²/s²) with s = 0.15 eV, and counting both spins.", "known_error": "It wasn't checked against measurements. A measured Sommerfeld coefficient is larger than the bare one, by the electrons' coupling to vibrations and spins.", "at_the_fermi_level_per_ev_and_atom": 0.49}, "run_times": ["r²SCAN ground state and Kubo–Greenwood sums in our DFT code (100 atoms): 194 s on 16 vCPUs (AMD EPYC)."]}